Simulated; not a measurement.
{"title": "H* → H(g), at a surface In atom on InAs(110)", "sort": "desorption of a radical", "process": "epitaxy on InAs from the vapour, or its doping, pretreatment or contamination", "equation": "H* → H(g)", "surface": "InAs(110): unreconstructed, and the face of cleavage rather than the usual one of growth. It is clean but for the reacting site. The site is two bonded surface atoms (In and As), of which the first bears H and the second nothing. The step takes place at the first of those two atoms. In the equation, * marks a group on the surface.", "series": [{"series": "desorption of a radical, as the crystal changes (reaction: H* → H(g); face: (110); cover of the other sites: none; other atom's group: nothing)", "what_changes": "the crystal", "here": "InAs, at a surface In atom"}, {"series": "desorption of a radical, as the reaction changes (crystal: InAs; face: (110); cover of the other sites: none; other atom's group: nothing; at a surface In atom)", "what_changes": "the reaction", "here": "H* → H(g)"}, {"series": "desorption of a radical, as the face changes (reaction: H* → H(g); crystal: InAs; cover of the other sites: none; other atom's group: nothing)", "what_changes": "the face", "here": "(110), at a surface In atom"}], "method": {"slab": "The slab has 5 atomic layers, and was built at the bulk's r²SCAN+rVV10 lattice constants. Its lowest layer is held, as is the underside's ending of H. The top's reconstruction and cover were chosen, and weren't tested against others. For this record DFT relaxed all but the 24 held atoms of the slab's 73 (In₃₀As₃₀H₁₃), in a periodic cell of 12.90 by 12.17 Å at 90° (1.57 nm²) that is 25 Å high.", "dft": "Plane-wave PAW DFT in our DFT code, with a cutoff of 510 eV (around which the plane waves fade out), a 2×2 mesh of k-points shifted from Γ by 0.5 and 0.5 of a step, Gaussian smearing of 0.02 eV and a dipole correction. Each gas is one molecule in a box, at the same cutoff. Structures were converged on r²SCAN+rVV10's own forces, to 0.03 eV/Å unless a doubt says otherwise, by our optimiser, in which a learned potential only chooses the next point. Each energy is then a single point with a search for lower electronic states, magnetic ones included. The values in HSE06-D3(BJ), rev-vdW-DF2, RPBE and ωB97M-V are such single points on r²SCAN+rVV10's structures, and not those methods' own minima or saddles. RPBE has no dispersion term, so can put a state that dispersion binds, as it does a large adsorbed molecule, far too high.", "search": "Where a state's sites or forms were searched, that was done with the potential PET-MAD (PET-MAD-S 1.6, learned from r²SCAN without spin), with D3(BJ) added. DFT relaxed the lowest few, and its lowest is given, passing over any that were seen to have split or swapped atoms. A lower form may exist.", "warnings": "The optimiser's points go through the program's interface for dynamics, which can warn of a trajectory's energy whenever the search jumps to an unrelated structure. A real change of electronic state at a given structure shows against its single point, and is then listed as a doubt."}, "known_errors": ["Too few measurements were found to check this sort of step. Against the measured barrier to methyl's desorption from GaAs(001), whose face and coverage needn't be ours, r²SCAN+rVV10 was 0.37 eV too low (19% of its size). On the same structures the error was 0.26 eV (13%) in HSE06-D3(BJ), 0.36 eV (18%) in rev-vdW-DF2, 0.74 eV (38%) in RPBE.", "On our structures, mostly of non-metals, VASP's single points repeated 133 of r²SCAN+rVV10's barriers to 0.008 eV on average (1% of their mean size), and 159 reaction energies to 0.012 eV (1%). A finer k-mesh moved such values by under 0.01 eV on average (under 1%), and by 0.17 eV at most.", "Energies are electronic ones, extrapolated to no smearing, with no zero-point, thermal or entropy terms and no spin–orbit coupling. They hold for this slab and coverage, and the slab's size wasn't varied for this case."], "values": [{"quantity": "desorption energy", "definition": "The energy that it takes to break the In–H bond and carry the radical to the gas, with the surface relaxed before and after. No path between the two was calculated.", "eV": {"r²SCAN+rVV10": 1.39, "HSE06-D3(BJ)": 1.28, "rev-vdW-DF2": 1.44, "RPBE": 1.22}, "agreement": "The slab's 3 methods with dispersion agree on the sign, and span 0.16 eV, or 12% of r²SCAN+rVV10's value. RPBE, without dispersion, has the same sign as r²SCAN+rVV10."}], "states": {"about": "All of these are r²SCAN+rVV10's, unless a key names another method. An atom's number is its place in the cell, and a bonded neighbour is any atom within about 1.3 times the sum of the covalent radii, which at a saddle can be a mere contact. Atoms' moments are Hirshfeld's. A slab's gap and edges are those of the whole thin slab at its k-points, surface states and underside included, so they aren't the material's own. Those points omit Γ, so they can overstate even the slab's gap, and serve only to compare states. The dipole is the whole cell's, and is positive where its positive end is on top.", "each": [{"state": "the surface before", "formula": "In₃₀As₃₀H₁₃", "forms_relaxed_by_dft": 2, "bonded_neighbours_Å": {"In8": "H73 1.73, As4 2.62, As20 2.67, As5 2.75", "H73": "In8 1.73"}, "bader_charges_e": {"In8": 0.89, "H73": -0.34}, "moments_muB": {"cell": 1.0, "As5": 0.68}, "gap_eV": {"r²SCAN+rVV10": 0.68, "HSE06-D3(BJ)": 1.07}, "band_edges_from_the_vacuum_eV": {"r²SCAN+rVV10": {"highest_filled": -5.41, "lowest_empty": -4.72}, "HSE06-D3(BJ)": {"highest_filled": -5.55, "lowest_empty": -4.48}}, "dipole_e_Å": 0.07, "positions_Å": "As4 2.13 4.23 16.32; As5 6.35 4.65 15.84; In8 4.01 6.05 16.16; As20 4.30 7.44 13.90; H73 4.24 7.08 17.53"}, {"state": "the surface after", "formula": "In₃₀As₃₀H₁₂", "forms_relaxed_by_dft": 2, "bonded_neighbours_Å": {"In8": "As20 2.60, As5 2.61, As4 2.61"}, "bader_charges_e": {"In8": 0.74}, "gap_eV": {"r²SCAN+rVV10": 1.79, "HSE06-D3(BJ)": 2.13}, "band_edges_from_the_vacuum_eV": {"r²SCAN+rVV10": {"highest_filled": -5.36, "lowest_empty": -3.57}, "HSE06-D3(BJ)": {"highest_filled": -5.51, "lowest_empty": -3.38}}, "dipole_e_Å": 0.12, "positions_Å": "As4 2.15 4.26 16.28; As5 6.46 4.26 16.28; In8 4.31 5.54 15.56; As20 4.30 7.52 13.86"}, {"state": "H in the gas", "formula": "H", "bonded_neighbours_Å": {"H1": "none"}, "bader_charges_e": {"H1": 0.0}, "moments_muB": {"molecule": 1.0, "H1": 1.0}}]}, "run_times": ["relaxations with the learned potential PET-MAD and D3(BJ), 2 runs (72 to 73 atoms): 22 to 27 s each on 8 vCPUs (AMD EPYC).", "r²SCAN+rVV10 relaxation in our DFT code, with the learned potential PET-MAD choosing the steps, 4 runs (72 to 73 atoms): 77 to 2,500 s each on 16 vCPUs (AMD EPYC, Intel Xeon).", "r²SCAN+rVV10 single point in our DFT code, with a search for lower electronic states, 4 runs (72 to 73 atoms): 172 to 488 s each on 16 vCPUs (AMD EPYC 9755, Intel Xeon).", "rev-vdW-DF2 single point in our DFT code, with a search for lower electronic states, 2 runs (72 to 73 atoms): 132 to 212 s each on 16 vCPUs (AMD EPYC, AMD EPYC 9755).", "RPBE single point in our DFT code, with a search for lower electronic states, 2 runs (72 to 73 atoms): 131 to 290 s each on 16 vCPUs (AMD EPYC, Intel Xeon).", "HSE06-D3(BJ) single point in our DFT code, with a search for lower electronic states, 2 runs (72 to 73 atoms): 23 to 32 s each on one H100.", "ωB97M-V single point in our DFT code, with a search for lower electronic states (72 atoms): 67 s on one H100.", "r²SCAN+rVV10 relaxation of a molecule in our DFT code, with the learned potential PET-MAD choosing the steps (1 atoms): 35 s on 8 vCPUs (AMD EPYC).", "r²SCAN+rVV10 single point of a molecule in our DFT code, with a search for lower electronic states (1 atoms): 34 s on 8 vCPUs (AMD EPYC).", "rev-vdW-DF2 single point of a molecule in our DFT code, with a search for lower electronic states (1 atoms): 10 s on 8 vCPUs (AMD EPYC).", "RPBE single point of a molecule in our DFT code, with a search for lower electronic states (1 atoms): 7 s on 8 vCPUs (AMD EPYC).", "HSE06-D3(BJ) single point of a molecule in our DFT code, with a search for lower electronic states (1 atoms): 8 s on 8 vCPUs (AMD EPYC).", "ωB97M-V single point of a molecule in our DFT code, with a search for lower electronic states (1 atoms): 18 s on 8 vCPUs (AMD EPYC)."]}